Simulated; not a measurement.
{"formula": "TaNbCo2Sn2", "space_group": "Pm", "property": "refractive index and optical absorption", "method": {"name": "r²SCAN by independent particles, moved to HSE06's gap, without excitons, local fields, phonons or spin–orbit coupling", "program": "dft", "known_error": "In our tests on 54 crystals with direct gaps over 1.2 eV, it missed the refractive index measured below the gap by 3% on average, while Abbe numbers were about a quarter too high, and absorption near the edge was often only half the measured."}, "notes": ["The onsets share the error of HSE06's gap. In our tests on eight compounds of Cr, Fe, Co or Ni without moments, HSE06's gap was always wider than the measured one, by 0.5 to 2.3 eV, about as much as it lay above plain r²SCAN's.", "Coordinates of k are in the reciprocal axes of the conventional cell.", "The remaining notes are on the crystal's structure and ground state.", "In an intermetallic compound, boride, carbide or silicide of a transition metal, the gap in r²SCAN can be too wide as well as too narrow."], "caution": "Some of these results are doubtful; see the notes after them.", "values": {"refractive_index_at_long_wavelengths": 4.41, "electronic_permittivity": 19.5, "refractive_index_at_589_nm": 6.39, "refractive_index_at_589_nm_by_polarisation": {"at 10° from a": 6.38, "along b": 6.38, "nearly perpendicular to the ab plane": 6.41}, "birefringence_at_long_wavelengths": 0.001, "birefringence_at_589_nm": 0.031, "abbe_number": null, "onset_of_direct_absorption_at_1_per_μm_eV": 1.91, "onset_above_band_gap_eV": 0.43, "onset_of_direct_absorption_at_10_per_μm_eV": 2.12, "direct_absorption_at_589_nm_per_μm": 9.1, "efficiency_of_an_ideal_solar_cell_0.5_μm_thick_by_direct_absorption_percent": 18.7}, "structure": {"cell": {"a": 8.379, "b": 4.19, "c": 12.569, "beta": 109.47}, "sites": [["Ta", "1a", 0, 0, 0], ["Ta", "1a", 0.2498, 0, 0.4998], ["Ta", "1a", 0.4998, 0, -0.0001], ["Ta", "1b", 0.6249, 0.5, 0.7498], ["Nb", "1a", 0.75, 0, 0.4999], ["Nb", "1b", 0.1249, 0.5, 0.7499], ["Nb", "1b", 0.3751, 0.5, 0.25], ["Nb", "1b", 0.8748, 0.5, 0.2499], ["Co", "1a", 0.1877, 0, 0.8754], ["Co", "1a", 0.437, 0, 0.3752], ["Co", "1a", 0.6873, 0, 0.8749], ["Co", "1a", 0.9381, 0, 0.3751], ["Co", "1b", 0.062, 0.5, 0.1243], ["Co", "1b", 0.3129, 0.5, 0.6248], ["Co", "1b", 0.5622, 0.5, 0.1243], ["Co", "1b", 0.812, 0.5, 0.6252], ["Sn", "1a", 0.1248, 0, 0.2497], ["Sn", "1a", 0.3753, 0, 0.7499], ["Sn", "1a", 0.6248, 0, 0.2497], ["Sn", "1a", 0.8748, 0, 0.7503], ["Sn", "1b", 0.0004, 0.5, 0.5001], ["Sn", "1b", 0.2499, 0.5, 0.9999], ["Sn", "1b", 0.4997, 0.5, 0.5001], ["Sn", "1b", 0.7497, 0.5, 0.9995]], "relaxed_in": "r²SCAN", "starting_structure": "a calculated one from the Open Quantum Materials Database"}, "ground_state": {"method": "r²SCAN", "program": "dft", "energy_above_hull_meV_per_atom": 0, "magnetic_order": "none"}, "notes_on_the_results": {"notes": ["Every transition is moved up by 0.29 eV, which makes the least direct gap 1.53 eV, as in HSE06. The band gap in HSE06 is 1.48 eV, and without phonons nothing is absorbed between the two.", "The transition across r²SCAN's least direct gap, at the zone-boundary point k = (0, 0.5, 0.5), is forbidden or nearly so: its Kane energy 2|p|²/m is under 0.01 eV. The first transition at that point whose mean Kane energy is 1 eV or more lies 0.61 eV higher.", "Direct absorption that is under 1 per μm, but can still matter in a thick piece, begins at the least direct gap of 1.53 eV.", "Up to 9 eV, the mean ε₂, smoothed by 0.1 eV, has peaks of 64 at 2.7 eV and 13 at 6.2 eV.", "Light of 589 nm lies above the direct gap, so the index there is the real part of a complex one, which we haven't tested and which can change fast with the wavelength. The mean index rises by 2.4021 from 656 to 486 nm, for an Abbe number of 2.3, which doesn't count, since the crystal absorbs at or near those wavelengths.", "Sunlight (AM1.5G) offers 29.6 mA/cm² above the band gap of 1.48 eV, of which a film 500 nm thick on a mirror, with no reflection at its front, absorbs 17.3. With only the radiative loss of a perfect absorber with that gap, a film's efficiency would be 18.7%.", "Spin–orbit coupling, which is left out, narrows the band gap by 0.05 eV, but hardly changes the least direct one."]}, "run_times": {"this_property": ["HSE06 single point with band energies (24 atoms, 50 k-points, bands at 7 k-points): 74 s on 32 vCPUs (AMD EPYC).", "r²SCAN single point with independent-particle optics (24 atoms, 48 k-points, 24-point k-mesh for the optics, 340 bands, k·p interpolation between the k-points): 9.3 min on 4 vCPUs (AMD EPYC).", "r²SCAN single point with independent-particle optics (24 atoms, 48 k-points, 1 k-point for the optics, 113 empty bands): 3.5 min on 4 vCPUs (AMD EPYC).", "Together these used 91 vCPU-minutes."]}}